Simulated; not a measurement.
{"formula": "NaNpTiO5", "space_group": "C2/c", "property": "effective masses", "method": {"name": "r²SCAN without spin–orbit coupling or phonons, as the bare bands' conductivity masses, averaged over each edge's carriers at 300 K", "program": "The DFT code and BoltzTraP2 26.3.1"}, "notes": ["A carrier's mass is the harmonic mean over directions.", "The distance to the next band is the least at one k-point, among the states within 0.1 eV of the edge.", "A density-of-states mass is that of one band with both spins which would hold as many carriers.", "The moments are held in their order, which a real crystal may have lost at 300 K. Another order, even of nearly the same energy, can halve or double a heavy mass.", "In reality an actinide's 5f bands are much changed by spin–orbit coupling and by correlation, which are left out, so the figures for any edge that is made of them are only a rough guide.", "Coordinates of k are in the reciprocal axes of the conventional cell.", "The remaining notes are on the crystal's structure and ground state.", "A partly filled 5f shell has several states in r²SCAN, and a calculation can end in one that is up to 0.1 eV per atom above the lowest, with another gap and another ranking of the magnetic orders.", "The ground state's moments on neptunium are the spins alone, without the orbital moments that spin–orbit coupling brings. The real moments on neptunium, and their order, may be quite different, or they may vanish.", "r²SCAN puts the filled 5f levels of neptunium too high and the empty ones too low, so the real gap may be much wider than r²SCAN's, as it was by 1.5 to 2 eV in our tests of three dioxides.", "With spin–orbit coupling a gap in r²SCAN is usually too narrow, so it needn't be nearer the real one than the gap without.", "r²SCAN can choose the wrong magnetic order, or give one to a crystal that really has none."], "caution": "Some of these results are doubtful; see the notes after them.", "values": {"electron_mass_mₑ": 4.2, "electron_masses_by_direction_mₑ": {"at 3° from c": 1.6, "at 3° from the normal to the bc plane": 15, "along b": 23}, "electron_density_of_states_mass_mₑ": 3.7, "effective_density_of_conduction_states_at_300_K_per_cm3": 1.8e+20, "conduction_bottom_at": "Γ", "distance_to_the_next_conduction_band_of_its_spin_eV": 0.11, "distance_to_the_conduction_bottom_of_the_other_spin_eV": 0.66, "hole_mass_mₑ": 10, "hole_masses_by_direction_mₑ": {"at 13° from the normal to the bc plane": 6.6, "at 13° from c": 12, "along b": 20}, "hole_density_of_states_mass_mₑ": 6.9, "effective_density_of_valence_states_at_300_K_per_cm3": 4.6e+20, "valence_top_at": "near k = (0.25, 0, −0.42)", "distance_to_the_next_valence_band_of_its_spin_eV": 0.0, "distance_to_the_valence_top_of_the_other_spin_eV": 1.87}, "structure": {"cell": {"a": 7.847, "b": 9.151, "c": 7.953, "beta": 117.07}, "sites": [["Na", "4e", 0, 0.3227, 0.25], ["Np", "4a", 0, 0, 0], ["Ti", "4e", 0, 0.6627, 0.25], ["O", "4e", 0, 0.0686, 0.25], ["O", "8f", 0.0506, 0.223, 0.5876], ["O", "8f", 0.1927, 0.4618, 0.8796]], "relaxed_in": "r²SCAN", "starting_structure": "a calculated one from the Alexandria database"}, "ground_state": {"method": "r²SCAN", "program": "dft", "energy_above_hull_meV_per_atom": 79, "magnetic_order": "ferromagnetic", "kind_of_order_is_decided_in_this_method": false}, "notes_on_the_results": {"notes": ["HSE06 puts the valence top at zone-boundary point k = (0.5, 0.5, 0), so the holes' masses may differ from these.", "The gap of these bands, 0.79 eV, is well under HSE06's, 2.83, so their edges may be other states than the real ones, or have other shapes.", "A check of the slopes at some points suggests that the interpolation makes the holes about 12% too heavy.", "The remaining notes are on the crystal's structure and ground state.", "The magnetic order is undecided, since the lowest states are too close to rank with confidence.", "The gap depends on the order: in r²SCAN and on the same k-points, another state, with opposed spins and no net moment, has a gap that is 0.08 eV wider."], "on_the_method": {"known_error": "We have no test on magnets or on bands as narrow as its electrons' and holes', whose masses depend strongly on the functional, and whose real carriers often hop as small polarons."}}, "run_times": {"this_property": ["r²SCAN single point with band energies, 5 runs (16 atoms, 144 k-points, spin-polarised): from 57 s (bands at 1 k-point) to 4.7 min (bands at 320 k-points) on 16 vCPUs (Intel Xeon), summing to 11 min.", "BoltzTraP2, band interpolation and Boltzmann transport (16 atoms, 8 bands, 340 irreducible k-points): 6 s on 4 vCPUs (AMD EPYC).", "Together these used 2.9 vCPU-hours."]}}